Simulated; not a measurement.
{"material": "amorphous Ti₀.₉Tb₀.₁O₁.₉₅ on 4H-SiC", "family": "amorphous insulators on GaN and silicon carbide", "design": {"channel": "4H-SiC", "host": "Ti", "guest": "Tb", "share": 0.1, "nitrogen": 0}, "what": "one periodic stack of amorphous Ti₀.₉Tb₀.₁O₁.₉₅ and 4H-SiC(0001), with two interfaces", "formula": "Tb4Ti31C120H24O80Si120", "method": "Quenched from the melt with the learned potential PET-MAD, and partly relaxed in r²SCAN (our DFT code) with the channel's inner planes held. The barriers use this stack's line-up, HSE06 edges for the channel, and dielectric-dependent PBE0 edges for the vibrating glass. The channel is two mirrored halves, whose backs are capped with hydrogen and face each other across a gap.", "check_against_measurements": {"summary": "Barriers for holes were compared with 18 photoemission values from three groups, mostly of simple oxides on GaN. A change of insulator within one group's values was 0.63 eV off, against 1.03 eV for predicting no change, but among the metal oxides alone it was hardly better than predicting no change. Barriers for electrons failed the same check (1.6 eV off, no better than no change), and oxynitrides, the interface's own dipole and the other properties are unchecked.", "properties": {"barrier for holes": {"bar": "missed, with an error in a change of 0.63 eV, where 0.5 was allowed and predicting no change gives 1.03", "least_change_taken_as_resolved": "0.65 eV"}}, "failed": {"barrier for electrons": "an error in a change of 1.63 eV, against a bar of 0.50 and 1.60 for predicting no change"}}, "known_limit": "Against 12 measured cases on GaN and SiC, ten of this method's conduction edges were within about 0.8 eV, as often high as low. MgO's was about 3 eV too low, and that of an oxide of Al and Ti 1.5 eV too high. So a change in the barrier for electrons between insulators was no better than predicting none. Where our DFT code holds a lanthanide's 4f shell in the core, it uses pslibrary's PAW files with an added f projector. That projector was set by agreement with VASP, so a repeat in VASP isn't wholly independent.", "caveats": ["The learned potential treated Tb as Y. DFT has Tb with its 4f shell in the core, so the edges leave out any 4f levels.", "By our own rule, a cell is partly crystallised if its cations' strongest Bragg peak is over half a perfect crystal's. Glassy ones have 0.15 to 0.4 of it, and some lie between.", "The hybrid's gaps of these glasses can miss those of real films by about 2 eV either way. Silica's is 9.9 eV against a measured 8.9 (Afanas'ev and Stesmans, 2000), and MgO's barriers on GaN are 2.3 eV for holes and 0.1 for electrons, against a measured 1.2 and 2.8 (Supardan and colleagues, 2019)."], "quench_ps": 13.8, "partly_crystallised": false, "strongest_bragg_peak_of_the_cations": 0.341, "barriers_ev": {"electrons": -0.255, "holes": 1.822}, "r2scan_gap_at_one_k_point_ev": 1.956, "largest_force_left_ev_angstrom": 0.097, "structure_from_learned_potential": {"lattice_angstrom": [[9.228, 5.328, 0.0], [-9.228, 5.328, 0.0], [0.0, 0.0, 45.581]], "sites_fractional": [["Si", 0.9986, 0.4985, 0.601], ["Si", 0.1688, 0.8328, 0.6024], ["Si", 0.004, 0.9974, 0.6014], ["Si", 0.1649, 0.3349, 0.6024], ["Si", 0.3405, 0.6695, 0.602], ["Si", 0.3356, 0.1676, 0.6018], ["Si", 0.5031, 0.4997, 0.6007], ["Si", 0.6681, 0.8365, 0.6001], ["Si", 0.5041, 0.0028, 0.6011], ["Si", 0.6684, 0.3332, 0.6002], ["Si", 0.8361, 0.6637, 0.6008], ["Si", 0.8356, 0.1676, 0.6008], ["C", 0.1696, 0.6661, 0.5888], ["C", 0.3348, 0.0007, 0.5879], ["C", 0.1686, 0.1682, 0.5884], ["C", 0.3352, 0.4999, 0.5882], ["C", 0.5018, 0.8357, 0.5867], ["C", 0.5009, 0.3328, 0.5874], ["C", 0.6691, 0.6678, 0.5875], ["C", 0.8378, 0.0012, 0.5877], ["C", 0.6696, 0.1676, 0.5867], ["C", 0.8339, 0.4984, 0.5863], ["C", 0.0026, 0.8317, 0.5873], ["C", 0.0004, 0.3337, 0.587], ["Si", 0.1673, 0.6667, 0.5466], ["Si", 0.3333, 0.0001, 0.5464], ["Si", 0.167, 0.1671, 0.5465], ["Si", 0.3333, 0.4999, 0.5464], ["Si", 0.4999, 0.8337, 0.5458], ["Si", 0.4997, 0.333, 0.5459], ["Si", 0.667, 0.6668, 0.546], ["Si", 0.8343, 0.0003, 0.5461], ["Si", 0.6673, 0.1669, 0.5458], ["Si", 0.8335, 0.4995, 0.5456], ["Si", 0.0006, 0.833, 0.5461], ["Si", 0.9999, 0.3334, 0.546], ["C", 0.1667, 0.5, 0.5323], ["C", 0.3333, 0.8333, 0.5323], ["C", 0.1667, 1.0, 0.5323], ["C", 0.3333, 0.3333, 0.5323], ["C", 0.5, 0.6667, 0.5323], ["C", 0.5, 0.1667, 0.5323], ["C", 0.6667, 0.5, 0.5323], ["C", 0.8333, 0.8333, 0.5323], ["C", 0.6667, 1.0, 0.5323], ["C", 0.8333, 0.3333, 0.5323], ["C", 0.0, 0.6667, 0.5323], ["C", 0.0, 0.1667, 0.5323], ["Si", 0.1667, 0.5, 0.4907], ["Si", 0.3333, 0.8333, 0.4907], ["Si", 0.1667, 1.0, 0.4907], ["Si", 0.3333, 0.3333, 0.4907], ["Si", 0.5, 0.6667, 0.4907], ["Si", 0.5, 0.1667, 0.4907], ["Si", 0.6667, 0.5, 0.4907], ["Si", 0.8333, 0.8333, 0.4907], ["Si", 0.6667, 1.0, 0.4907], ["Si", 0.8333, 0.3333, 0.4907], ["Si", 0.0, 0.6667, 0.4907], ["Si", 0.0, 0.1667, 0.4907], ["C", 0.1667, 0.6667, 0.4769], ["C", 0.3333, 0.0, 0.4769], ["C", 0.1667, 0.1667, 0.4769], ["C", 0.3333, 0.5, 0.4769], ["C", 0.5, 0.8333, 0.4769], ["C", 0.5, 0.3333, 0.4769], ["C", 0.6667, 0.6667, 0.4769], ["C", 0.8333, 0.0, 0.4769], ["C", 0.6667, 0.1667, 0.4769], ["C", 0.8333, 0.5, 0.4769], ["C", 0.0, 0.8333, 0.4769], ["C", 0.0, 0.3333, 0.4769], ["Si", 0.1667, 0.6667, 0.4355], ["Si", 0.3333, 0.0, 0.4355], ["Si", 0.1667, 0.1667, 0.4355], ["Si", 0.3333, 0.5, 0.4355], ["Si", 0.5, 0.8333, 0.4355], ["Si", 0.5, 0.3333, 0.4355], ["Si", 0.6667, 0.6667, 0.4355], ["Si", 0.8333, 0.0, 0.4355], ["Si", 0.6667, 0.1667, 0.4355], ["Si", 0.8333, 0.5, 0.4355], ["Si", 0.0, 0.8333, 0.4355], ["Si", 0.0, 0.3333, 0.4355], ["C", 1.0, 0.5, 0.4218], ["C", 0.1667, 0.8333, 0.4218], ["C", 0.0, 0.0, 0.4218], ["C", 0.1667, 0.3333, 0.4218], ["C", 0.3333, 0.6667, 0.4218], ["C", 0.3333, 0.1667, 0.4218], ["C", 0.5, 0.5, 0.4218], ["C", 0.6667, 0.8333, 0.4218], ["C", 0.5, 1.0, 0.4218], ["C", 0.6667, 0.3333, 0.4218], ["C", 0.8333, 0.6667, 0.4218], ["C", 0.8333, 0.1667, 0.4218], ["Si", 1.0, 0.5, 0.3803], ["Si", 0.1667, 0.8333, 0.3803], ["Si", 0.0, 0.0, 0.3803], ["Si", 0.1667, 0.3333, 0.3803], ["Si", 0.3333, 0.6667, 0.3803], ["Si", 0.3333, 0.1667, 0.3803], ["Si", 0.5, 0.5, 0.3803], ["Si", 0.6667, 0.8333, 0.3803], ["Si", 0.5, 1.0, 0.3803], ["Si", 0.6667, 0.3333, 0.3803], ["Si", 0.8333, 0.6667, 0.3803], ["Si", 0.8333, 0.1667, 0.3803], ["C", 0.1667, 0.6667, 0.3664], ["C", 0.3333, 0.0, 0.3664], ["C", 0.1667, 0.1667, 0.3664], ["C", 0.3333, 0.5, 0.3664], ["C", 0.5, 0.8333, 0.3664], ["C", 0.5, 0.3333, 0.3664], ["C", 0.6667, 0.6667, 0.3664], ["C", 0.8333, 0.0, 0.3664], ["C", 0.6667, 0.1667, 0.3664], ["C", 0.8333, 0.5, 0.3664], ["C", 0.0, 0.8333, 0.3664], ["C", 0.0, 0.3333, 0.3664], ["H", 0.1667, 0.6667, 0.343], ["H", 0.3333, 0.0, 0.343], ["H", 0.1667, 0.1667, 0.343], ["H", 0.3333, 0.5, 0.343], ["H", 0.5, 0.8333, 0.343], ["H", 0.5, 0.3333, 0.343], ["H", 0.6667, 0.6667, 0.343], ["H", 0.8333, 0.0, 0.343], ["H", 0.6667, 0.1667, 0.343], ["H", 0.8333, 0.5, 0.343], ["H", 0.0, 0.8333, 0.343], ["H", 0.0, 0.3333, 0.343], ["Si", 0.9948, 0.4996, 0.0016], ["Si", 0.1643, 0.8387, 0.0001], ["Si", 0.9977, 0.0026, 1.0], ["Si", 0.163, 0.3381, 0.9997], ["Si", 0.3329, 0.6683, 1.0], ["Si", 0.3267, 0.1653, 0.9983], ["Si", 0.4995, 0.5047, 0.9992], ["Si", 0.6623, 0.836, 0.9984], ["Si", 0.497, 0.0027, 0.0003], ["Si", 0.6671, 0.3365, 1.0], ["Si", 0.8355, 0.6699, 0.0003], ["Si", 0.83, 0.1703, 0.9989], ["C", 0.165, 0.6691, 0.0129], ["C", 0.3314, 0.0027, 0.0136], ["C", 0.1642, 0.1701, 0.0132], ["C", 0.3328, 0.5022, 0.0139], ["C", 0.4978, 0.8353, 0.0137], ["C", 0.4966, 0.3344, 0.0116], ["C", 0.6667, 0.671, 0.0127], ["C", 0.8296, 0.0018, 0.0122], ["C", 0.6642, 0.1686, 0.014], ["C", 0.8311, 0.502, 0.0149], ["C", 0.9992, 0.8376, 0.0146], ["C", 0.9956, 0.3337, 0.0143], ["Si", 0.1666, 0.6673, 0.055], ["Si", 0.3329, 0.0006, 0.0551], ["Si", 0.1664, 0.1673, 0.0548], ["Si", 0.3334, 0.5003, 0.0551], ["Si", 0.4998, 0.8335, 0.0551], ["Si", 0.499, 0.3333, 0.0544], ["Si", 0.6667, 0.6678, 0.0547], ["Si", 0.8324, 0.0001, 0.0546], ["Si", 0.6665, 0.1671, 0.0552], ["Si", 0.8329, 0.5001, 0.0557], ["Si", 1.0, 0.8343, 0.0555], ["Si", 0.9989, 0.3329, 0.0554], ["C", 0.1667, 0.5, 0.0689], ["C", 0.3333, 0.8333, 0.0689], ["C", 0.1667, 1.0, 0.0689], ["C", 0.3333, 0.3333, 0.0689], ["C", 0.5, 0.6667, 0.0689], ["C", 0.5, 0.1667, 0.0689], ["C", 0.6667, 0.5, 0.0689], ["C", 0.8333, 0.8333, 0.0689], ["C", 0.6667, 1.0, 0.0689], ["C", 0.8333, 0.3333, 0.0689], ["C", 0.0, 0.6667, 0.0689], ["C", 0.0, 0.1667, 0.0689], ["Si", 0.1667, 0.5, 0.1105], ["Si", 0.3333, 0.8333, 0.1105], ["Si", 0.1667, 1.0, 0.1105], ["Si", 0.3333, 0.3333, 0.1105], ["Si", 0.5, 0.6667, 0.1105], ["Si", 0.5, 0.1667, 0.1105], ["Si", 0.6667, 0.5, 0.1105], ["Si", 0.8333, 0.8333, 0.1105], ["Si", 0.6667, 1.0, 0.1105], ["Si", 0.8333, 0.3333, 0.1105], ["Si", 0.0, 0.6667, 0.1105], ["Si", 0.0, 0.1667, 0.1105], ["C", 0.1667, 0.6667, 0.1243], ["C", 0.3333, 0.0, 0.1243], ["C", 0.1667, 0.1667, 0.1243], ["C", 0.3333, 0.5, 0.1243], ["C", 0.5, 0.8333, 0.1243], ["C", 0.5, 0.3333, 0.1243], ["C", 0.6667, 0.6667, 0.1243], ["C", 0.8333, 0.0, 0.1243], ["C", 0.6667, 0.1667, 0.1243], ["C", 0.8333, 0.5, 0.1243], ["C", 0.0, 0.8333, 0.1243], ["C", 0.0, 0.3333, 0.1243], ["Si", 0.1667, 0.6667, 0.1657], ["Si", 0.3333, 0.0, 0.1657], ["Si", 0.1667, 0.1667, 0.1657], ["Si", 0.3333, 0.5, 0.1657], ["Si", 0.5, 0.8333, 0.1657], ["Si", 0.5, 0.3333, 0.1657], ["Si", 0.6667, 0.6667, 0.1657], ["Si", 0.8333, 0.0, 0.1657], ["Si", 0.6667, 0.1667, 0.1657], ["Si", 0.8333, 0.5, 0.1657], ["Si", 0.0, 0.8333, 0.1657], ["Si", 0.0, 0.3333, 0.1657], ["C", 1.0, 0.5, 0.1794], ["C", 0.1667, 0.8333, 0.1794], ["C", 0.0, 0.0, 0.1794], ["C", 0.1667, 0.3333, 0.1794], ["C", 0.3333, 0.6667, 0.1794], ["C", 0.3333, 0.1667, 0.1794], ["C", 0.5, 0.5, 0.1794], ["C", 0.6667, 0.8333, 0.1794], ["C", 0.5, 1.0, 0.1794], ["C", 0.6667, 0.3333, 0.1794], ["C", 0.8333, 0.6667, 0.1794], ["C", 0.8333, 0.1667, 0.1794], ["Si", 1.0, 0.5, 0.221], ["Si", 0.1667, 0.8333, 0.221], ["Si", 0.0, 0.0, 0.221], ["Si", 0.1667, 0.3333, 0.221], ["Si", 0.3333, 0.6667, 0.221], ["Si", 0.3333, 0.1667, 0.221], ["Si", 0.5, 0.5, 0.221], ["Si", 0.6667, 0.8333, 0.221], ["Si", 0.5, 1.0, 0.221], ["Si", 0.6667, 0.3333, 0.221], ["Si", 0.8333, 0.6667, 0.221], ["Si", 0.8333, 0.1667, 0.221], ["C", 0.1667, 0.6667, 0.2348], ["C", 0.3333, 0.0, 0.2348], ["C", 0.1667, 0.1667, 0.2348], ["C", 0.3333, 0.5, 0.2348], ["C", 0.5, 0.8333, 0.2348], ["C", 0.5, 0.3333, 0.2348], ["C", 0.6667, 0.6667, 0.2348], ["C", 0.8333, 0.0, 0.2348], ["C", 0.6667, 0.1667, 0.2348], ["C", 0.8333, 0.5, 0.2348], ["C", 0.0, 0.8333, 0.2348], ["C", 0.0, 0.3333, 0.2348], ["H", 0.1667, 0.6667, 0.2583], ["H", 0.3333, 0.0, 0.2583], ["H", 0.1667, 0.1667, 0.2583], ["H", 0.3333, 0.5, 0.2583], ["H", 0.5, 0.8333, 0.2583], ["H", 0.5, 0.3333, 0.2583], ["H", 0.6667, 0.6667, 0.2583], ["H", 0.8333, 0.0, 0.2583], ["H", 0.6667, 0.1667, 0.2583], ["H", 0.8333, 0.5, 0.2583], ["H", 0.0, 0.8333, 0.2583], ["H", 0.0, 0.3333, 0.2583], ["Ti", 0.6667, 0.1577, 0.6618], ["O", 0.1314, 0.0856, 0.6887], ["O", 0.2462, 0.098, 0.8143], ["O", 0.6227, 0.6163, 0.7301], ["Ti", 0.2539, 0.3357, 0.8974], ["O", 0.6919, 0.4866, 0.6841], ["O", 0.4115, 0.3817, 0.6895], ["Ti", 0.5564, 0.5701, 0.8692], ["Ti", 0.5573, 0.1076, 0.7757], ["O", 0.5921, 0.9571, 0.8385], ["O", 0.3, 0.1406, 0.9626], ["O", 0.4324, 0.6425, 0.6902], ["O", 0.1459, 0.3419, 0.6377], ["O", 0.1261, 0.518, 0.6865], ["O", 0.4323, 0.3861, 0.8866], ["O", 0.0192, 0.823, 0.9141], ["Ti", 0.8655, 0.5407, 0.6661], ["O", 0.1493, 0.6559, 0.9234], ["O", 0.7456, 0.6212, 0.8653], ["O", 0.6411, 0.8382, 0.9615], ["O", 0.8175, 0.1721, 0.9629], ["O", 0.0137, 0.989, 0.6372], ["O", 0.3371, 0.1694, 0.6385], ["O", 0.5851, 0.6178, 0.7893], ["O", 0.716, 0.7433, 0.6795], ["O", 0.6814, 0.044, 0.6876], ["Ti", 0.8199, 0.7249, 0.7126], ["O", 0.9896, 0.4977, 0.965], ["Ti", 0.8365, 0.2391, 0.7217], ["O", 0.3111, 0.5079, 0.9188], ["O", 0.8622, 0.2745, 0.8528], ["O", 0.4003, 0.8516, 0.7229], ["O", 0.1459, 0.0878, 0.7566], ["Ti", 0.1938, 0.0118, 0.662], ["Ti", 0.4147, 0.483, 0.723], ["O", 0.4012, 0.0966, 0.8619], ["Ti", 0.0695, 0.137, 0.7254], ["O", 0.469, 0.4222, 0.8342], ["Ti", 0.817, 0.3615, 0.9365], ["O", 0.4637, 0.9103, 0.7844], ["O", 0.3677, 0.6815, 0.6375], ["Tb", 0.6118, 0.1058, 0.872], ["O", 0.8328, 0.1664, 0.6371], ["Tb", 0.1123, 0.4148, 0.7634], ["O", 0.854, 0.6499, 0.7494], ["O", 0.1661, 0.1472, 0.9111], ["O", 0.5336, 0.1928, 0.6852], ["Tb", 0.8496, 0.983, 0.6705], ["O", 0.0037, 0.0044, 0.9636], ["O", 0.8586, 0.5292, 0.9159], ["Ti", 0.4362, 0.8086, 0.8255], ["Tb", 0.2816, 0.7386, 0.6779], ["Ti", 0.454, 0.2371, 0.8362], ["O", 0.9929, 0.4701, 0.7999], ["Ti", 0.3047, 0.2031, 0.7771], ["O", 0.9579, 0.692, 0.6904], ["Ti", 0.9274, 0.6807, 0.8791], ["O", 0.6873, 0.3466, 0.9645], ["O", 0.9859, 0.4916, 0.6369], ["O", 0.1549, 0.359, 0.9649], ["O", 0.7676, 0.486, 0.7927], ["O", 0.5821, 0.6649, 0.9049], ["Ti", 0.6522, 0.5317, 0.7653], ["O", 0.8415, 0.6452, 0.6358], ["Ti", 0.6419, 0.0216, 0.94], ["Ti", 0.9698, 0.6179, 0.7781], ["O", 0.8574, 0.6719, 0.9654], ["Ti", 0.0063, 0.6884, 0.9403], ["O", 0.5715, 0.9291, 0.9077], ["O", 0.49, 0.2163, 0.7951], ["O", 0.2908, 0.9545, 0.6875], ["O", 0.9977, 0.371, 0.9141], ["O", 0.4715, 0.6558, 0.8441], ["Ti", 0.4447, 0.0429, 0.7163], ["O", 0.639, 0.1411, 0.7378], ["O", 0.1646, 0.3756, 0.8672], ["O", 0.9425, 0.18, 0.7465], ["O", 0.3442, 0.5869, 0.7444], ["O", 0.6622, 0.3297, 0.6361], ["O", 0.6956, 0.2008, 0.9162], ["O", 0.6465, 0.3035, 0.8432], ["O", 0.4982, 0.0015, 0.9643], ["Ti", 0.025, 0.3629, 0.6658], ["O", 0.5216, 0.0184, 0.6366], ["Ti", 0.4152, 0.5267, 0.8092], ["O", 0.8338, 0.3374, 0.6809], ["Ti", 0.4977, 0.6574, 0.9391], ["O", 0.0332, 0.8431, 0.8566], ["O", 0.9933, 0.5659, 0.8633], ["Ti", 0.1597, 0.5086, 0.9397], ["O", 0.5119, 0.5, 0.6371], ["O", 0.1538, 0.8475, 0.9641], ["O", 0.2682, 0.3534, 0.7904], ["O", 0.4692, 0.3777, 0.7528], ["O", 0.0534, 0.781, 0.799], ["Ti", 0.808, 0.3548, 0.8172], ["Ti", 0.3396, 0.7433, 0.7587], ["O", 0.1753, 0.8403, 0.6382], ["Ti", 0.5432, 0.6681, 0.6599], ["O", 0.6637, 0.8413, 0.6359], ["Ti", 0.0109, 0.4065, 0.8739], ["O", 0.2142, 0.3294, 0.7281], ["O", 0.7331, 0.1994, 0.7945], ["O", 0.9011, 0.9168, 0.7163], ["O", 0.1461, 0.6598, 0.7573], ["O", 0.3371, 0.6613, 0.9637], ["O", 0.2848, 0.828, 0.8361], ["O", 0.3337, 0.6426, 0.7971], ["Ti", 0.1416, 0.0176, 0.9393], ["O", 0.3832, 0.0817, 0.7488], ["Ti", 0.5262, 0.3489, 0.6673], ["Ti", 0.1679, 0.9037, 0.8288], ["O", 0.9703, 0.2063, 0.6924], ["O", 0.9177, 0.4038, 0.7392], ["O", 0.5095, 0.5296, 0.9631]]}, "structure_after_r2scan": {"lattice_angstrom": [[9.228, 5.328, 0.0], [-9.228, 5.328, 0.0], [0.0, 0.0, 45.581]], "sites_fractional": [["Si", 0.9987, 0.496, 0.6013], ["Si", 0.1676, 0.8297, 0.602], ["Si", 0.0037, 0.9947, 0.6011], ["Si", 0.1643, 0.3319, 0.6024], ["Si", 0.3404, 0.667, 0.6018], ["Si", 0.3344, 0.164, 0.6015], ["Si", 0.5019, 0.4961, 0.6006], ["Si", 0.6677, 0.8333, 0.6003], ["Si", 0.5035, 0.9997, 0.6009], ["Si", 0.6687, 0.3305, 0.6002], ["Si", 0.8348, 0.6608, 0.6008], ["Si", 0.8354, 0.1646, 0.6009], ["C", 0.1693, 0.6636, 0.5889], ["C", 0.3342, 0.9978, 0.588], ["C", 0.1684, 0.166, 0.5884], ["C", 0.3345, 0.4972, 0.5883], ["C", 0.5018, 0.8333, 0.5868], ["C", 0.5006, 0.3298, 0.5876], ["C", 0.668, 0.6648, 0.5877], ["C", 0.8372, 0.9985, 0.5879], ["C", 0.6694, 0.1651, 0.5869], ["C", 0.8341, 0.4962, 0.5865], ["C", 0.0013, 0.8287, 0.5873], ["C", 0.0002, 0.3316, 0.5873], ["Si", 0.1671, 0.6661, 0.5466], ["Si", 0.3333, 0.9995, 0.5463], ["Si", 0.167, 0.1668, 0.5465], ["Si", 0.3332, 0.4993, 0.5464], ["Si", 0.5001, 0.8333, 0.5458], ["Si", 0.4997, 0.3325, 0.5459], ["Si", 0.6669, 0.6664, 0.5461], ["Si", 0.8341, 0.9998, 0.5461], ["Si", 0.6674, 0.1665, 0.5458], ["Si", 0.8336, 0.4991, 0.5457], ["Si", 0.0002, 0.8323, 0.5461], ["Si", 0.9998, 0.333, 0.5461], ["C", 0.1667, 0.5, 0.5323], ["C", 0.3333, 0.8333, 0.5323], ["C", 0.1667, 1.0, 0.5323], ["C", 0.3333, 0.3333, 0.5323], ["C", 0.5, 0.6667, 0.5323], ["C", 0.5, 0.1667, 0.5323], ["C", 0.6667, 0.5, 0.5323], ["C", 0.8333, 0.8333, 0.5323], ["C", 0.6667, 1.0, 0.5323], ["C", 0.8333, 0.3333, 0.5323], ["C", 0.0, 0.6667, 0.5323], ["C", 0.0, 0.1667, 0.5323], ["Si", 0.1667, 0.5, 0.4907], ["Si", 0.3333, 0.8333, 0.4907], ["Si", 0.1667, 1.0, 0.4907], ["Si", 0.3333, 0.3333, 0.4907], ["Si", 0.5, 0.6667, 0.4907], ["Si", 0.5, 0.1667, 0.4907], ["Si", 0.6667, 0.5, 0.4907], ["Si", 0.8333, 0.8333, 0.4907], ["Si", 0.6667, 1.0, 0.4907], ["Si", 0.8333, 0.3333, 0.4907], ["Si", 0.0, 0.6667, 0.4907], ["Si", 0.0, 0.1667, 0.4907], ["C", 0.1667, 0.6667, 0.4769], ["C", 0.3333, 0.0, 0.4769], ["C", 0.1667, 0.1667, 0.4769], ["C", 0.3333, 0.5, 0.4769], ["C", 0.5, 0.8333, 0.4769], ["C", 0.5, 0.3333, 0.4769], ["C", 0.6667, 0.6667, 0.4769], ["C", 0.8333, 0.0, 0.4769], ["C", 0.6667, 0.1667, 0.4769], ["C", 0.8333, 0.5, 0.4769], ["C", 0.0, 0.8333, 0.4769], ["C", 0.0, 0.3333, 0.4769], ["Si", 0.1667, 0.6667, 0.4355], ["Si", 0.3333, 0.0, 0.4355], ["Si", 0.1667, 0.1667, 0.4355], ["Si", 0.3333, 0.5, 0.4355], ["Si", 0.5, 0.8333, 0.4355], ["Si", 0.5, 0.3333, 0.4355], ["Si", 0.6667, 0.6667, 0.4355], ["Si", 0.8333, 0.0, 0.4355], ["Si", 0.6667, 0.1667, 0.4355], ["Si", 0.8333, 0.5, 0.4355], ["Si", 0.0, 0.8333, 0.4355], ["Si", 0.0, 0.3333, 0.4355], ["C", 1.0, 0.5, 0.4218], ["C", 0.1667, 0.8333, 0.4218], ["C", 0.0, 0.0, 0.4218], ["C", 0.1667, 0.3333, 0.4218], ["C", 0.3333, 0.6667, 0.4218], ["C", 0.3333, 0.1667, 0.4218], ["C", 0.5, 0.5, 0.4218], ["C", 0.6667, 0.8333, 0.4218], ["C", 0.5, 1.0, 0.4218], ["C", 0.6667, 0.3333, 0.4218], ["C", 0.8333, 0.6667, 0.4218], ["C", 0.8333, 0.1667, 0.4218], ["Si", 1.0, 0.5, 0.3803], ["Si", 0.1667, 0.8333, 0.3803], ["Si", 0.0, 0.0, 0.3803], ["Si", 0.1667, 0.3333, 0.3803], ["Si", 0.3333, 0.6667, 0.3803], ["Si", 0.3333, 0.1667, 0.3803], ["Si", 0.5, 0.5, 0.3803], ["Si", 0.6667, 0.8333, 0.3803], ["Si", 0.5, 1.0, 0.3803], ["Si", 0.6667, 0.3333, 0.3803], ["Si", 0.8333, 0.6667, 0.3803], ["Si", 0.8333, 0.1667, 0.3803], ["C", 0.1667, 0.6667, 0.3664], ["C", 0.3333, 0.0, 0.3664], ["C", 0.1667, 0.1667, 0.3664], ["C", 0.3333, 0.5, 0.3664], ["C", 0.5, 0.8333, 0.3664], ["C", 0.5, 0.3333, 0.3664], ["C", 0.6667, 0.6667, 0.3664], ["C", 0.8333, 0.0, 0.3664], ["C", 0.6667, 0.1667, 0.3664], ["C", 0.8333, 0.5, 0.3664], ["C", 0.0, 0.8333, 0.3664], ["C", 0.0, 0.3333, 0.3664], ["H", 0.1667, 0.6667, 0.343], ["H", 0.3333, 0.0, 0.343], ["H", 0.1667, 0.1667, 0.343], ["H", 0.3333, 0.5, 0.343], ["H", 0.5, 0.8333, 0.343], ["H", 0.5, 0.3333, 0.343], ["H", 0.6667, 0.6667, 0.343], ["H", 0.8333, 0.0, 0.343], ["H", 0.6667, 0.1667, 0.343], ["H", 0.8333, 0.5, 0.343], ["H", 0.0, 0.8333, 0.343], ["H", 0.0, 0.3333, 0.343], ["Si", 0.9951, 0.4988, 0.0018], ["Si", 0.1637, 0.8375, 0.0001], ["Si", 0.998, 0.0019, 0.0004], ["Si", 0.1636, 0.3378, 0.9997], ["Si", 0.3334, 0.6679, 0.0002], ["Si", 0.3269, 0.1648, 0.9989], ["Si", 0.4995, 0.5047, 0.9994], ["Si", 0.6628, 0.8353, 0.9992], ["Si", 0.4975, 0.0021, 0.0007], ["Si", 0.6673, 0.3357, 0.0001], ["Si", 0.835, 0.669, 0.0007], ["Si", 0.8305, 0.1697, 0.9995], ["C", 0.1651, 0.6687, 0.0128], ["C", 0.3313, 0.0017, 0.0136], ["C", 0.1644, 0.17, 0.0133], ["C", 0.333, 0.5018, 0.014], ["C", 0.498, 0.8349, 0.0139], ["C", 0.4971, 0.3343, 0.0115], ["C", 0.6668, 0.6701, 0.013], ["C", 0.8303, 0.0014, 0.0125], ["C", 0.6644, 0.1681, 0.0142], ["C", 0.8311, 0.5013, 0.0149], ["C", 0.999, 0.8367, 0.0147], ["C", 0.9963, 0.3334, 0.0144], ["Si", 0.1666, 0.6672, 0.055], ["Si", 0.3328, 0.0002, 0.0551], ["Si", 0.1664, 0.1673, 0.0549], ["Si", 0.3334, 0.5001, 0.0551], ["Si", 0.4997, 0.8333, 0.0552], ["Si", 0.4991, 0.3332, 0.0544], ["Si", 0.6667, 0.6675, 0.0548], ["Si", 0.8326, 1.0, 0.0548], ["Si", 0.6665, 0.1671, 0.0552], ["Si", 0.8328, 0.4998, 0.0556], ["Si", 0.9999, 0.834, 0.0555], ["Si", 0.9989, 0.3328, 0.0554], ["C", 0.1667, 0.5, 0.0689], ["C", 0.3333, 0.8333, 0.0689], ["C", 0.1667, 1.0, 0.0689], ["C", 0.3333, 0.3333, 0.0689], ["C", 0.5, 0.6667, 0.0689], ["C", 0.5, 0.1667, 0.0689], ["C", 0.6667, 0.5, 0.0689], ["C", 0.8333, 0.8333, 0.0689], ["C", 0.6667, 1.0, 0.0689], ["C", 0.8333, 0.3333, 0.0689], ["C", 0.0, 0.6667, 0.0689], ["C", 0.0, 0.1667, 0.0689], ["Si", 0.1667, 0.5, 0.1105], ["Si", 0.3333, 0.8333, 0.1105], ["Si", 0.1667, 1.0, 0.1105], ["Si", 0.3333, 0.3333, 0.1105], ["Si", 0.5, 0.6667, 0.1105], ["Si", 0.5, 0.1667, 0.1105], ["Si", 0.6667, 0.5, 0.1105], ["Si", 0.8333, 0.8333, 0.1105], ["Si", 0.6667, 1.0, 0.1105], ["Si", 0.8333, 0.3333, 0.1105], ["Si", 0.0, 0.6667, 0.1105], ["Si", 0.0, 0.1667, 0.1105], ["C", 0.1667, 0.6667, 0.1243], ["C", 0.3333, 0.0, 0.1243], ["C", 0.1667, 0.1667, 0.1243], ["C", 0.3333, 0.5, 0.1243], ["C", 0.5, 0.8333, 0.1243], ["C", 0.5, 0.3333, 0.1243], ["C", 0.6667, 0.6667, 0.1243], ["C", 0.8333, 0.0, 0.1243], ["C", 0.6667, 0.1667, 0.1243], ["C", 0.8333, 0.5, 0.1243], ["C", 0.0, 0.8333, 0.1243], ["C", 0.0, 0.3333, 0.1243], ["Si", 0.1667, 0.6667, 0.1657], ["Si", 0.3333, 0.0, 0.1657], ["Si", 0.1667, 0.1667, 0.1657], ["Si", 0.3333, 0.5, 0.1657], ["Si", 0.5, 0.8333, 0.1657], ["Si", 0.5, 0.3333, 0.1657], ["Si", 0.6667, 0.6667, 0.1657], ["Si", 0.8333, 0.0, 0.1657], ["Si", 0.6667, 0.1667, 0.1657], ["Si", 0.8333, 0.5, 0.1657], ["Si", 0.0, 0.8333, 0.1657], ["Si", 0.0, 0.3333, 0.1657], ["C", 1.0, 0.5, 0.1794], ["C", 0.1667, 0.8333, 0.1794], ["C", 0.0, 0.0, 0.1794], ["C", 0.1667, 0.3333, 0.1794], ["C", 0.3333, 0.6667, 0.1794], ["C", 0.3333, 0.1667, 0.1794], ["C", 0.5, 0.5, 0.1794], ["C", 0.6667, 0.8333, 0.1794], ["C", 0.5, 1.0, 0.1794], ["C", 0.6667, 0.3333, 0.1794], ["C", 0.8333, 0.6667, 0.1794], ["C", 0.8333, 0.1667, 0.1794], ["Si", 1.0, 0.5, 0.221], ["Si", 0.1667, 0.8333, 0.221], ["Si", 0.0, 0.0, 0.221], ["Si", 0.1667, 0.3333, 0.221], ["Si", 0.3333, 0.6667, 0.221], ["Si", 0.3333, 0.1667, 0.221], ["Si", 0.5, 0.5, 0.221], ["Si", 0.6667, 0.8333, 0.221], ["Si", 0.5, 1.0, 0.221], ["Si", 0.6667, 0.3333, 0.221], ["Si", 0.8333, 0.6667, 0.221], ["Si", 0.8333, 0.1667, 0.221], ["C", 0.1667, 0.6667, 0.2348], ["C", 0.3333, 0.0, 0.2348], ["C", 0.1667, 0.1667, 0.2348], ["C", 0.3333, 0.5, 0.2348], ["C", 0.5, 0.8333, 0.2348], ["C", 0.5, 0.3333, 0.2348], ["C", 0.6667, 0.6667, 0.2348], ["C", 0.8333, 0.0, 0.2348], ["C", 0.6667, 0.1667, 0.2348], ["C", 0.8333, 0.5, 0.2348], ["C", 0.0, 0.8333, 0.2348], ["C", 0.0, 0.3333, 0.2348], ["H", 0.1667, 0.6667, 0.2583], ["H", 0.3333, 0.0, 0.2583], ["H", 0.1667, 0.1667, 0.2583], ["H", 0.3333, 0.5, 0.2583], ["H", 0.5, 0.8333, 0.2583], ["H", 0.5, 0.3333, 0.2583], ["H", 0.6667, 0.6667, 0.2583], ["H", 0.8333, 0.0, 0.2583], ["H", 0.6667, 0.1667, 0.2583], ["H", 0.8333, 0.5, 0.2583], ["H", 0.0, 0.8333, 0.2583], ["H", 0.0, 0.3333, 0.2583], ["Ti", 0.6661, 0.1466, 0.6616], ["O", 0.1147, 0.0586, 0.689], ["O", 0.246, 0.0642, 0.8125], ["O", 0.6126, 0.5916, 0.7304], ["Ti", 0.254, 0.3312, 0.8994], ["O", 0.6808, 0.4724, 0.684], ["O", 0.3957, 0.3524, 0.6883], ["Ti", 0.5561, 0.556, 0.8713], ["Ti", 0.5556, 0.0823, 0.775], ["O", 0.58, 0.929, 0.8394], ["O", 0.2998, 0.1398, 0.9631], ["O", 0.4252, 0.6193, 0.6895], ["O", 0.1446, 0.3345, 0.6379], ["O", 0.1239, 0.4991, 0.6878], ["O", 0.4348, 0.3825, 0.8915], ["O", 0.0099, 0.8098, 0.9129], ["Ti", 0.8536, 0.5257, 0.6649], ["O", 0.1497, 0.6567, 0.9243], ["O", 0.7429, 0.5998, 0.8662], ["O", 0.6439, 0.8378, 0.9623], ["O", 0.819, 0.1714, 0.9634], ["O", 0.0147, 0.9855, 0.6369], ["O", 0.3361, 0.1619, 0.6386], ["O", 0.5814, 0.5777, 0.7907], ["O", 0.7096, 0.7302, 0.6801], ["O", 0.677, 0.0304, 0.6875], ["Ti", 0.8078, 0.7033, 0.7124], ["O", 0.9898, 0.4952, 0.9652], ["Ti", 0.8373, 0.2273, 0.7221], ["O", 0.3135, 0.5124, 0.9185], ["O", 0.8591, 0.2568, 0.8534], ["O", 0.3968, 0.8302, 0.722], ["O", 0.1345, 0.0552, 0.7571], ["Ti", 0.1909, 0.0009, 0.6613], ["Ti", 0.4062, 0.4541, 0.7219], ["O", 0.4042, 0.0843, 0.8638], ["Ti", 0.0577, 0.1074, 0.7264], ["O", 0.4552, 0.3893, 0.8378], ["Ti", 0.8172, 0.3509, 0.9374], ["O", 0.4606, 0.8834, 0.7839], ["O", 0.3672, 0.6762, 0.6376], ["Tb", 0.6117, 0.0888, 0.8724], ["O", 0.8338, 0.1624, 0.6374], ["Tb", 0.1178, 0.3928, 0.7646], ["O", 0.8436, 0.6186, 0.748], ["O", 0.1631, 0.1421, 0.9121], ["O", 0.5319, 0.1802, 0.6851], ["Tb", 0.85, 0.9702, 0.6705], ["O", 0.0036, 0.0024, 0.964], ["O", 0.8576, 0.5187, 0.9165], ["Ti", 0.4288, 0.7827, 0.8247], ["Tb", 0.2728, 0.7203, 0.6772], ["Ti", 0.4453, 0.2082, 0.8354], ["O", 0.9884, 0.4398, 0.8001], ["Ti", 0.3022, 0.174, 0.775], ["O", 0.9472, 0.6727, 0.6904], ["Ti", 0.9282, 0.6682, 0.8791], ["O", 0.6873, 0.3421, 0.9645], ["O", 0.9855, 0.4869, 0.6376], ["O", 0.1578, 0.3586, 0.9648], ["O", 0.7601, 0.4464, 0.7899], ["O", 0.5867, 0.6622, 0.9051], ["Ti", 0.6448, 0.4997, 0.7639], ["O", 0.8359, 0.64, 0.6361], ["Ti", 0.6423, 0.0141, 0.9411], ["Ti", 0.9576, 0.5766, 0.775], ["O", 0.8543, 0.6698, 0.9656], ["Ti", 0.9982, 0.681, 0.9403], ["O", 0.5674, 0.9147, 0.9095], ["O", 0.4879, 0.1905, 0.7936], ["O", 0.2879, 0.9423, 0.6874], ["O", 0.0022, 0.3669, 0.9143], ["O", 0.4691, 0.6322, 0.8443], ["Ti", 0.4433, 0.0235, 0.715], ["O", 0.639, 0.1256, 0.7376], ["O", 0.1676, 0.3656, 0.8678], ["O", 0.9379, 0.1612, 0.747], ["O", 0.3421, 0.5613, 0.7439], ["O", 0.665, 0.3257, 0.6365], ["O", 0.6992, 0.1902, 0.9163], ["O", 0.6415, 0.2781, 0.8412], ["O", 0.5001, 0.001, 0.9647], ["Ti", 0.021, 0.3493, 0.6658], ["O", 0.5202, 0.0125, 0.6365], ["Ti", 0.4132, 0.4972, 0.8108], ["O", 0.8307, 0.3268, 0.6816], ["Ti", 0.4991, 0.6583, 0.9391], ["O", 0.03, 0.8254, 0.8548], ["O", 0.9993, 0.5545, 0.8649], ["Ti", 0.1629, 0.5108, 0.9399], ["O", 0.509, 0.492, 0.6373], ["O", 0.1506, 0.8455, 0.964], ["O", 0.2712, 0.3248, 0.7909], ["O", 0.4654, 0.3472, 0.7507], ["O", 0.0318, 0.738, 0.797], ["Ti", 0.802, 0.3225, 0.8162], ["Ti", 0.3406, 0.7198, 0.7575], ["O", 0.171, 0.8342, 0.6381], ["Ti", 0.5388, 0.6586, 0.6593], ["O", 0.6649, 0.8354, 0.6362], ["Ti", 0.0109, 0.3921, 0.8739], ["O", 0.2118, 0.2992, 0.73], ["O", 0.727, 0.1611, 0.795], ["O", 0.889, 0.8959, 0.718], ["O", 0.1482, 0.6349, 0.7579], ["O", 0.3387, 0.6615, 0.964], ["O", 0.2762, 0.8037, 0.8343], ["O", 0.3335, 0.613, 0.7968], ["Ti", 0.1437, 0.0149, 0.9406], ["O", 0.3778, 0.0558, 0.7478], ["Ti", 0.5187, 0.3318, 0.6662], ["Ti", 0.151, 0.8671, 0.8249], ["O", 0.9671, 0.1938, 0.6932], ["O", 0.9183, 0.3901, 0.7411], ["O", 0.5087, 0.5305, 0.9633]]}, "definitions": "The barrier for holes is the channel's valence edge less the insulator's, and that for electrons is the insulator's conduction edge less the channel's. By our own rule, the glass's valence edge passes over one filled level for every 20 anions, which in oxides usually puts it 0.2 to 0.7 eV under the highest, and with nitrogen can put it further. Its conduction edge passes over up to as many empty levels that are spread over fewer than ten atoms.", "run_times": ["r²SCAN and HSE06 on the channel's crystal in our DFT code (8 atoms): 8 s on 16 vCPUs (Intel Xeon).", "melt, quench and vibrations of the glass with PET-MAD, 6 runs (106 atoms): 2,047 to 2,187 s each on 4 vCPUs (AMD EPYC).", "r²SCAN relaxation of the glass in our DFT code, 6 runs (106 atoms): 229 to 1,179 s each on 16 vCPUs (AMD EPYC, Intel Xeon).", "levels of the glass in our DFT code, once with HSE06 and twice with dielectric-dependent PBE0, 6 runs (106 atoms): 291 to 486 s each on 16 vCPUs (AMD EPYC, Intel Xeon).", "melt and quench of the insulator on the channel with PET-MAD, 10 runs (283 atoms): 989 to 1,533 s each on 16 vCPUs (AMD EPYC, Intel Xeon).", "r²SCAN relaxation of the stack in our DFT code, 10 runs (379 atoms): 213 to 399 s each on 16 vCPUs (AMD EPYC, Intel Xeon)."]}